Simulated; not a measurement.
{"formula": "Ba2CrF6", "space_group": "Cmce", "property": "band gap", "method": {"name": "HSE06, without phonons or spin–orbit coupling", "program": "dft", "known_error": "In our tests on 44 magnetic insulators of 3d metals, HSE06 missed the measured gap, mostly an edge of absorption, by 0.7 eV on average, and was usually too wide."}, "notes": ["The least direct gap is taken within one spin.", "Excitations within a partly filled d shell can absorb light far below this gap.", "The remaining notes are on the crystal's structure and ground state.", "r²SCAN+U can choose the wrong magnetic order, or give one to a crystal that really has none."], "caution": "The crystal's structure or ground state is in some doubt; see the notes after the results.", "values": {"band_gap_eV": 4.1, "gap_type": "between opposite spins", "valence_top_at": "Γ", "conduction_bottom_at": "Γ", "least_direct_gap_eV": 4.18, "least_direct_gap_at": "Γ", "sizes_of_the_largest_moments_within_atomic_spheres_μB": {"Cr": 3.07}}, "structure": {"cell": {"a": 15.96, "b": 5.914, "c": 5.993}, "sites": [["Ba", "8d", 0.3468, 0, 0], ["Cr", "4a", 0, 0, 0], ["F", "8d", 0.1224, 0, 0], ["F", "8e", 0.25, 0.2481, 0.25], ["F", "8f", 0, 0.301, 0.1485]], "relaxed_in": "r²SCAN+U (U = 1 eV on Cr)", "starting_structure": "a calculated one from the Materials Project"}, "ground_state": {"method": "r²SCAN+U", "program": "dft", "energy_above_hull_meV_per_atom": 34, "band_gap_eV": 2.54, "magnetic_order": "ferromagnetic", "kind_of_order_is_decided_in_this_method": false}, "notes_on_the_results": {"notes": ["The valence top is in the majority spin, and the conduction bottom in the other.", "The remaining notes are on the crystal's structure and ground state.", "The crystal's relaxation moved far from the starting structure.", "The lowest calculated mixture of competing phases rests on the fitted energy of Cr, with which that metal's compounds are usually off by 0.1 eV for each of its atoms, and seldom by over 0.3. Alloys and other metal-rich compounds of Cr are left out in r²SCAN+U, and one of them might lower the mixture.", "The magnetic order is undecided, since the lowest states are too close to rank with confidence."]}, "run_times": {"this_property": ["HSE06 single point with band energies (18 atoms, 36 k-points, bands at 6 k-points, spin-polarised): 48 s on 16 vCPUs (AMD EPYC)."]}}